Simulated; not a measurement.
{"formula": "Ta5WMo6", "space_group": "Immm", "property": "relaxed structure and formation energy", "method": {"name": "r²SCAN", "program": "dft", "known_error": "On alloys and other crystals with few anions or none in our tests, it missed measured formation enthalpies by 0.05 eV per atom and volumes by 1.5% on average. Its competing phases and elements may have used any of our builds. Put on one zero, their energies agreed within 0.13 meV per atom in nine of ten, but about one magnetic run in fifty ended in another state."}, "notes": ["A learned potential took the relaxation's first steps, and DFT finished it. No distortion of lower symmetry was looked for, except any that an order of spins or orbitals brings, so the crystal may be unstable against one.", "The values with spin–orbit coupling rest on a further run, with no atom moved. All the others leave it out.", "The hull is built from a list of measured and predicted phases of these elements, in the same method. Most of those were relaxed by a learned potential and then loosely by DFT, which in a few left the potential's cell as it was.", "In our tests the cohesive energies of 22 transition metals missed by 0.4 eV per atom on average, and a compound carries its elements' errors in proportion.", "The states at the Fermi level are averaged over about 0.1 eV.", "A label such as Ta1 counts that element's sites, in the structure's order.", "The formation energy is relative to bcc Ta, bcc W and bcc Mo.", "Our list of phases has no other structure of this formula, so none was compared."], "structure": {"cell": {"a": 4.535, "b": 6.407, "c": 13.604}, "sites": [["Ta", "2a", 0, 0, 0], ["Ta", "4i", 0, 0, 0.3335], ["Ta", "4j", 0.5, 0, 0.1666], ["W", "2d", 0.5, 0, 0.5], ["Mo", "4h", 0, 0.2469, 0.5], ["Mo", "8l", 0, 0.2516, 0.1653]], "relaxed_in": "r²SCAN", "before_relaxation": {"source": "a calculated one from the Alexandria database", "space_group": "Immm", "cell": {"a": 4.544, "b": 6.434, "c": 13.7}, "sites": [["Ta", "2a", 0, 0, 0], ["Ta", "4i", 0, 0, 0.3335], ["Ta", "4j", 0.5, 0, 0.1665], ["W", "2d", 0.5, 0, 0.5], ["Mo", "4h", 0, 0.2471, 0.5], ["Mo", "8l", 0, 0.2514, 0.1654]]}}, "values": {"formation_energy_eV_per_atom": -0.186, "energy_above_hull_meV_per_atom": 7, "cohesive_energy_eV_per_atom": 6.98, "band_gap_eV": 0.0, "states_at_fermi_level_per_eV_per_atom": 0.48, "unenhanced_sommerfeld_coefficient_mJ_per_K2_per_mol_of_atoms": 1.13, "density_g_per_cm3": 13.98, "volume_Å3_per_atom": 16.47, "magnetic_order": "none", "formation_energy_with_spin_orbit_eV_per_atom": -0.189, "band_gap_with_spin_orbit_eV": 0.0, "states_at_fermi_level_with_spin_orbit_per_eV_per_atom": 0.47, "dimensions_of_bonding": 3, "is_polar": false, "nearest_neighbours_Å": {"W–Mo": 2.75, "Ta–Mo": 2.76}, "neighbours": {"Ta1": "8 Mo (4 at 2.77 and 4 at 2.79 Å), 2 W at 3.20 Å and 4 Ta at 3.21 Å", "Ta2": "8 Mo (2 at 2.76, 4 at 2.77 and 2 at 2.80 Å), 4 Ta (2 at 3.20 and 2 at 3.21 Å) and 2 W at 3.21 Å", "Ta3": "8 Mo (4 at 2.78 and 4 at 2.79 Å) and 6 Ta (2 at 3.20 and 4 at 3.21 Å)", "W": "8 Mo (4 at 2.75 and 4 at 2.76 Å) and 6 Ta (2 at 3.20 and 4 at 3.21 Å)", "Mo1": "6 Ta (2 at 2.76 and 4 at 2.79 Å), 2 W at 2.76 Å and 6 Mo (1 at 3.16, 4 at 3.19 and 1 at 3.24 Å)", "Mo2": "1 W at 2.75 Å, 7 Ta at 2.77 to 2.80 Å and 6 Mo at 3.18 to 3.23 Å"}, "lowest_mixture_of_other_formulas": [{"formula": "Ta2Mo3", "space_group": "I4/mmm", "share_of_atoms": 0.417, "formation_energy_eV_per_atom": -0.199, "structure_is_from": "Alexandria"}, {"formula": "Ta3W2Mo3", "space_group": "Immm", "share_of_atoms": 0.333, "formation_energy_eV_per_atom": -0.181, "structure_is_by_analogy": true}, {"formula": "TaMo", "space_group": "Pm-3m", "share_of_atoms": 0.25, "formation_energy_eV_per_atom": -0.199, "structure_is_from": "OQMD"}], "energy_above_that_mixture_meV_per_atom": 7}, "notes_on_the_results": {"notes": ["The relaxed crystal is itself among the listed phases, one from Alexandria.", "No lower state came from starting with parallel spins."]}, "run_times": {"relaxation_and_ground_state": ["The learned potential PET-MAD, first guess at the structure, which DFT may not use (12 atoms): 18 s on 4 vCPUs (AMD EPYC).", "r²SCAN single point, 4 runs (12 atoms): from 13 s (160 k-points, light settings) to 48 s (160 k-points, spin-polarised, light settings) on 4 vCPUs (Intel Xeon), summing to 1.8 min.", "r²SCAN single point (12 atoms, 480 k-points): 16 s on 16 vCPUs (Intel Xeon).", "r²SCAN relaxation, 2 runs (12 atoms): 8 s (192 k-points, 5 steps) and 21 s (480 k-points, 4 steps) on 16 vCPUs.", "r²SCAN single point with band energies (12 atoms, 240 k-points, bands at 194 k-points): 24 s on 16 vCPUs (Intel Xeon).", "r²SCAN single point with density of states (12 atoms, 135 k-points, 1,080-point k-mesh for the density of states): 11 s on 16 vCPUs (Intel Xeon).", "r²SCAN+SOC single point with density of states (12 atoms, 135 k-points, 1,080-point k-mesh for the density of states): 66 s on 16 vCPUs (Intel Xeon).", "Together these used 47 vCPU-minutes."]}}